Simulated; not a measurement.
{"formula": "NpF4", "space_group": "C2/c", "property": "electric field gradients and quadrupole couplings", "method": {"name": "r²SCAN+U (U = 1 eV on Np)", "program": "dft", "known_error": "In our tests on 74 crystals, none a known magnet or with a U, 83 quadrupole couplings lay typically 10% from the measured ones, but small ones can be far off, and in four salts with nearly degenerate d orbitals Fe's Mössbauer splittings were mostly 1.6 to 3 times too large."}, "notes": ["The gradients are for atoms at rest. Vzz is the tensor's principal value of largest size. A site's number counts its element's sites in the structure's order.", "Spin–orbit coupling is left out, which can move the gradients at and beside Np. In our tests it moved some heavy elements' by next to nothing, and Bi's in Bi₂Se₃ by over half.", "The gradients are those of the magnetic state, whose order, uneven filling of the orbitals or slight distortion can give a site a gradient or an asymmetry that the structure's symmetry forbids. Where it makes a site's atoms differ, the largest is given.", "The remaining notes are on the crystal's structure and ground state.", "The ground state's moments on neptunium are the spins alone, without the orbital moments that spin–orbit coupling brings. The real moments on neptunium, and their order, may be quite different, or they may vanish.", "With spin–orbit coupling a gap in r²SCAN+U is usually too narrow, so it needn't be nearer the real one than the gap without.", "r²SCAN+U can choose the wrong magnetic order, or give one to a crystal that really has none."], "caution": "The crystal's structure or ground state is in some doubt; see the notes after the results.", "structure": {"cell": {"a": 12.696, "b": 10.828, "c": 8.333, "beta": 126.67}, "sites": [["Np", "4e", 0, 0.2151, 0.25], ["Np", "8f", 0.2059, 0.4277, 0.8314], ["F", "4c", 0.25, 0.25, 0], ["F", "4e", 0, 0.6016, 0.25], ["F", "8f", 0.1067, 0.2943, 0.5722], ["F", "8f", 0.1202, 0.0557, 0.4544], ["F", "8f", 0.1214, 0.3781, 0.2891], ["F", "8f", 0.1223, 0.1512, 0.1488], ["F", "8f", 0.2104, 0.4693, 0.1057]], "relaxed_in": "r²SCAN+U (U = 1 eV on Np)", "starting_structure": "a calculated one from the Materials Project"}, "values": {"sites": {"Np1": {"Vzz_1e21_V_per_m2": null}, "Np2": {"Vzz_1e21_V_per_m2": null}, "F1": {"Vzz_1e21_V_per_m2": 7.06, "asymmetry": 0.14, "Vzz_axis": "towards a neighbouring Np"}, "F2": {"Vzz_1e21_V_per_m2": 7.32, "asymmetry": 0.35, "Vzz_axis": "towards a neighbouring Np"}, "F3": {"Vzz_1e21_V_per_m2": 7.87, "asymmetry": 0.11, "Vzz_axis": "towards a neighbouring Np"}, "F4": {"Vzz_1e21_V_per_m2": 7.1, "asymmetry": 0.1, "Vzz_axis": "towards a neighbouring Np"}, "F5": {"Vzz_1e21_V_per_m2": 7.77, "asymmetry": 0.2, "Vzz_axis": "towards a neighbouring Np"}, "F6": {"Vzz_1e21_V_per_m2": 7.8, "asymmetry": 0.12, "Vzz_axis": "towards a neighbouring Np"}, "F7": {"Vzz_1e21_V_per_m2": 8.01, "asymmetry": 0.23, "Vzz_axis": "towards a neighbouring Np"}}}, "ground_state": {"method": "r²SCAN+U", "program": "dft", "energy_above_hull_meV_per_atom": 0, "magnetic_order": "antiferromagnetic", "kind_of_order_is_decided_in_this_method": false}, "notes_on_the_results": {"notes": ["In 10²¹ V/m², Vzz comes out as +29.1 (asymmetry 0.69) at Np1 and +29.7 (asymmetry 0.34) at Np2. That isn't given as a value, since the f shell may be partly filled, and this calculation can't be relied on for which of its orbitals are filled.", "By Löwdin's projections, F3's p orbital along the axis of Vzz holds 1.77 electrons, and the two across it 1.89 each on average; F6's p orbital along the axis of Vzz holds 1.76 electrons, and the two across it 1.88 each on average; F7's p orbital along the axis of Vzz holds 1.76 electrons, and the two across it 1.88 each on average. These counts move charge from anions to cations, so they compare only between sites with like neighbours, and to about 0.03 electron. In our tests an imbalance of under 0.2 electron followed the gradient poorly.", "The remaining notes are on the crystal's structure and ground state.", "The magnetic order is undecided, since the lowest states are too close to rank with confidence.", "The electrons with a U may settle in several states, and this is the lowest that a search found in this cell."]}, "run_times": {"this_property": ["r²SCAN+U single point with electric field gradients (30 atoms, 100 k-points, spin-polarised): 4.0 min on 16 vCPUs (AMD EPYC).", "r²SCAN+U single point (30 atoms, 100 k-points, spin-polarised): 4.5 min on 16 vCPUs (AMD EPYC).", "Together these used 2.3 vCPU-hours."]}}